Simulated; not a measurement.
{"formula": "C5H8N6O", "space_group": "P-1", "property": "Bader charges", "method": {"name": "r²SCAN+rVV10, with Bader's analysis of the density", "program": "our DFT code", "known_error": "In our tests on over 100 crystals, our DFT code's and VASP's mean charges of an element differed by 0.01 e in the median, and by about 0.3 e at most, in perchlorates, where our DFT code's match a calculation with all the electrons."}, "notes": ["Sites are numbered by element in the order of the structure's list, and are given only where an element's atoms differ by 0.05 e or more.", "A Bader charge is not an oxidation state: in a salt it's usually smaller, and in an alloy it also counts how the atoms share the space.", "Our own script averages the atoms' charges, and gives any maximum of the density on a bond between two like atoms of a non-metal or metalloid to those atoms.", "The remaining notes are on the crystal's structure and ground state.", "In a crystal of molecules, the gap in r²SCAN+rVV10 was typically 35 to 45% narrower than by G₀W₀ in our tests."], "caution": "The crystal's structure or ground state is in some doubt; see the notes after the results.", "values": {"mean_charges_e": {"C": 1.08, "H": 0.47, "O": -1.25, "N": -1.32}, "charges_of_unlike_sites_e": {"C1": 0.46, "C2": 1.18, "C3": 1.09, "C4": 1.64, "C5": 1.01, "H1": 0.13, "H2": 0.49, "H3": 0.63, "H4": 0.47, "H5": 0.48, "H6": 0.46, "H7": 0.59, "H8": 0.53, "N1": -1.31, "N2": -1.28, "N3": -1.31, "N4": -1.32, "N5": -1.36, "N6": -1.33}, "mean_basin_volumes_Å3": {"C": 6.5, "H": 3.1, "O": 19.4, "N": 15.3}}, "structure": {"cell": {"a": 7.133, "b": 6.807, "c": 7.424, "alpha": 98.71, "beta": 96.86, "gamma": 104.2}, "sites": [["C", "2i", 0.0187, 0.243, 0.4542], ["C", "2i", 0.0906, 0.7545, 0.3997], ["C", "2i", 0.1373, 0.2036, 0.2051], ["C", "2i", 0.1878, 0.4655, 0.7899], ["C", "2i", 0.2142, 0.3554, 0.4961], ["H", "2i", 0.156, 0.1595, 0.0638], ["H", "2i", 0.1718, 0.5967, 0.0498], ["H", "2i", 0.2664, 1.0143, 0.8024], ["H", "2i", 0.3436, 0.9469, 0.5474], ["H", "2i", 0.3524, 0.8683, 0.3138], ["H", "2i", 0.3938, 0.6857, 0.9771], ["H", "2i", 0.3798, 0.2301, 0.772], ["H", "2i", 0.4309, 0.3936, 0.3185], ["O", "2i", 0.401, 0.1051, 0.8087], ["N", "2i", 0.0024, 0.6413, 0.2338], ["N", "2i", 0.027, 0.852, 0.7295], ["N", "2i", 0.267, 0.5735, 0.9612], ["N", "2i", 0.2794, 0.8589, 0.4224], ["N", "2i", 0.288, 0.3283, 0.3356], ["N", "2i", 0.3081, 0.4665, 0.6619]], "relaxed_in": "r²SCAN+rVV10", "starting_structure": "a measured one from the Crystallography Open Database"}, "ground_state": {"method": "r²SCAN+rVV10", "program": "our DFT code", "energy_above_hull_meV_per_atom": 79, "magnetic_order": "none"}, "notes_on_the_results": {"notes": ["The remaining notes are on the crystal's structure and ground state.", "Learned potentials relaxed some other structures of this formula and put them higher, and DFT didn't calculate them, so one may still be lower."]}, "run_times": {"this_property": ["Our DFT code, r²SCAN+rVV10 single point with Bader charges (40 atoms, 144 k-points): 23 s on 16 vCPUs (AMD EPYC)."]}}